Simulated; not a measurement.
{"formula": "Pb5Zr3Ti2O15", "space_group": "R3m", "property": "relaxed structure and formation energy", "method": {"name": "r²SCAN", "program": "dft", "known_error": "On oxides and halides in our tests, it missed measured formation enthalpies by 0.07 eV per atom and volumes by 1% on average. Its competing phases and elements may have used one too. Put on one zero, their energies agreed within 0.13 meV per atom in nine of ten, but about one magnetic run in fifty ended in another state."}, "notes": ["A learned potential took the relaxation's first steps, and DFT finished it. No distortion of lower symmetry was looked for, except any that an order of spins or orbitals brings, so the crystal may be unstable against one.", "The values with spin–orbit coupling rest on a further run, with no atom moved. All the others leave it out. In our tests on four compounds of Pb, formation energies lay 0.12 eV per atom below measured enthalpies on average without the coupling, and 0.03 below with it.", "The hull is built from a list of measured and predicted phases of these elements, in the same method. Most of those were relaxed by a learned potential and then loosely by DFT, which in a few left the potential's cell as it was.", "In our tests the cohesive energies of 22 transition metals missed by 0.4 eV per atom on average, and a compound carries its elements' errors in proportion.", "Without spin–orbit coupling, which lowers free atoms of Tl, Pb, Bi and Po, the cohesive energy is too high.", "A label such as Pb1 counts that element's sites, in the structure's order.", "The formation energy is relative to fcc Pb, ω-Zr (lower in r²SCAN than its usual form), ω-Ti (lower in r²SCAN than its usual form) and O₂ molecules.", "The relaxed crystal is itself among the listed phases, one from the Materials Project.", "In a wide-gap oxide of Ti, V, Nb, Ta, Mo or W, the gap in r²SCAN is typically 0 to 15% below the measured edge of absorption, by our tests.", "With spin–orbit coupling a gap in r²SCAN is usually too narrow, so it needn't be nearer the real one than the gap without."], "structure": {"cell": {"a": 5.77, "c": 35.955}, "sites": [["Pb", "3a", 0, 0, 0], ["Pb", "3a", 0, 0, 0.1932], ["Pb", "3a", 0, 0, 0.3977], ["Pb", "3a", 0, 0, 0.5971], ["Pb", "3a", 0, 0, 0.7919], ["Zr", "3a", 0, 0, 0.2868], ["Zr", "3a", 0, 0, 0.6895], ["Zr", "3a", 0, 0, 0.8849], ["Ti", "3a", 0, 0, 0.0899], ["Ti", "3a", 0, 0, 0.487], ["O", "9b", 0.1657, 0.8343, 0.511], ["O", "9b", 0.1689, 0.8311, 0.1141], ["O", "9b", 0.1742, 0.8258, 0.9124], ["O", "9b", 0.1749, 0.8251, 0.315], ["O", "9b", 0.177, 0.823, 0.7174]], "relaxed_in": "r²SCAN", "before_relaxation": {"source": "a calculated one from the Materials Project", "space_group": "R3m", "cell": {"a": 5.838, "c": 36.432}, "sites": [["Pb", "3a", 0, 0, 0], ["Pb", "3a", 0, 0, 0.1934], ["Pb", "3a", 0, 0, 0.3981], ["Pb", "3a", 0, 0, 0.5971], ["Pb", "3a", 0, 0, 0.7919], ["Zr", "3a", 0, 0, 0.2872], ["Zr", "3a", 0, 0, 0.6898], ["Zr", "3a", 0, 0, 0.8851], ["Ti", "3a", 0, 0, 0.09], ["Ti", "3a", 0, 0, 0.4874], ["O", "9b", 0.1653, 0.8347, 0.511], ["O", "9b", 0.1682, 0.8318, 0.1141], ["O", "9b", 0.1742, 0.8258, 0.9125], ["O", "9b", 0.1751, 0.8249, 0.315], ["O", "9b", 0.1772, 0.8228, 0.7174]]}}, "values": {"formation_energy_eV_per_atom": -2.626, "energy_above_hull_meV_per_atom": 38, "cohesive_energy_eV_per_atom": 5.95, "band_gap_eV": 3.08, "gap_is_direct": true, "least_direct_gap_eV": 3.08, "density_g_per_cm3": 7.91, "volume_Å3_per_atom": 13.82, "magnetic_order": "none", "formation_energy_with_spin_orbit_eV_per_atom": -2.563, "band_gap_with_spin_orbit_eV": 2.96, "least_direct_gap_with_spin_orbit_eV": 2.96, "dimensions_of_bonding": 3, "is_polar": true, "nearest_neighbours_Å": {"Ti–O": 1.87, "Zr–O": 2.0, "Pb–O": 2.4}, "neighbours": {"Pb1, Pb2, Pb3, Pb4 and Pb5": "9 O (3 at 2.40 to 2.52 and 6 at 2.91 to 2.96 Å) [more O from 3.21 Å]", "Zr1, Zr2 and Zr3": "6 O at 2.00 to 2.22 Å [ZrO₆ octahedron, uneven bonds, angles 78 to 98°]", "Ti1": "6 O (3 at 1.90 and 3 at 2.10 Å) [TiO₆ octahedron, uneven bonds, angles 80 to 101°]", "Ti2": "6 O (3 at 1.87 and 3 at 2.17 Å) [TiO₆ octahedron, uneven bonds, angles 82 to 100°]", "O1": "1 Ti at 1.87 Å, 1 Zr at 2.22 Å (Ti–O–Zr 166°) and 3 Pb (1 at 2.52 and 2 at 2.94 Å)", "O2": "2 Ti at 1.90 and 2.17 Å (166° apart) and 3 Pb (1 at 2.43 and 2 at 2.91 Å)", "O3 and O4": "2 Zr at 2.00 to 2.17 Å (167° apart) and 3 Pb (1 at 2.43 to 2.47 and 2 at 2.96 Å)", "O5": "1 Zr at 2.03 Å, 1 Ti at 2.10 Å (Zr–O–Ti 167°) and 3 Pb (1 at 2.40 and 2 at 2.93 Å)"}, "shortest_distances_of_other_pairs_Å": {"Pb–Ti": 3.21, "Pb–Zr": 3.32, "Pb–Pb": 3.99}, "lowest_mixture_of_other_formulas": [{"formula": "PbTiO3", "space_group": "P4mm", "share_of_atoms": 0.4, "formation_energy_eV_per_atom": -2.544, "structure_is_from": "the Materials Project"}, {"formula": "ZrO2", "space_group": "P2_1/c", "share_of_atoms": 0.36, "formation_energy_eV_per_atom": -3.742, "structure_is_from": "the Materials Project"}, {"formula": "PbO", "space_group": "P4/nmm", "share_of_atoms": 0.24, "formation_energy_eV_per_atom": -1.248, "structure_is_from": "the Materials Project"}], "energy_above_that_mixture_meV_per_atom": 38}, "notes_on_the_results": {"notes": ["Through its 9 O, each Pb shares faces with 0 to 4 Zr and 0 to 4 Ti, edges with 6 Pb, 0 to 3 Zr and 0 to 3 Ti, and corners with 6 Pb. Through its 6 O, Zr1 shares faces with 4 Pb, edges with 3 Pb, and corners with 6 Zr (Zr–O–Zr 167°). Through their 6 O, Zr2 and Zr3 each share faces with 4 Pb, edges with 3 Pb, and corners with 3 Zr (Zr–O–Zr 167°) and 3 Ti. Through its 6 O, each Ti shares faces with 4 Pb, edges with 3 Pb, and corners with 3 Zr and 3 Ti (Ti–O–Ti 166°).", "Another structure of this formula, one from the Materials Project in space group Cm, lies 7 meV per atom below the crystal. That structure has a formation energy of −2.633 eV per atom and 13.9 Å³ per atom, and is listed with 25 atoms in its primitive cell. On its own mesh of k-points, that structure's gap is 2.9 eV in r²SCAN.", "No moments survive from a start with parallel spins.", "The band gap is direct, at the zone-boundary point k = (0.5, 0, 0.5). Here k is in the reciprocal axes of the conventional cell."]}, "run_times": {"relaxation_and_ground_state": ["The learned potential PET-MAD, first guess at the structure, which DFT may not use (25 atoms): 10 s on 4 vCPUs (Intel Xeon).", "r²SCAN single point, 2 runs (25 atoms): 13 s (25 k-points) and 27 s (32 k-points, spin-polarised) on 4 vCPUs (AMD EPYC).", "r²SCAN single point (25 atoms, 196 k-points): 16 s on 16 vCPUs (AMD EPYC).", "r²SCAN relaxation (25 atoms, 32 k-points, 6 steps): 13 s on 16 vCPUs (AMD EPYC).", "r²SCAN single point with band energies, 2 runs (25 atoms, 32 k-points): 13 s (bands at 36 k-points) and 16 s (bands at 41 k-points) on 16 vCPUs (AMD EPYC).", "r²SCAN+SOC single point with band energies, 2 runs (25 atoms, 25 k-points): 21 s (bands at 8 k-points) and 25 s (with a search for the band edges over many further k-points) on 16 vCPUs (AMD EPYC).", "Together these used 31 vCPU-minutes."]}}